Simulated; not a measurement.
{"material": "NiIn with Pb on 4 of 12 In sites", "family": "alloyed compounds of solder joints and wire bonds", "design": {"compound": "NiIn", "pad_additive": "none", "pad_percent": 10, "solder_additive": "Pb", "solder_percent": 30}, "formula": "Ni3In2Pb", "started_from": "a structure of the plain compound from a list of calculated crystals, which a learned potential may have relaxed", "space_group_of_that_start": "P6/mmm", "method": "r²SCAN, at 0 K, with the cell and atoms relaxed and without spin–orbit coupling", "check_against_measurements": {"summary": "For plain compounds the change of volume passed its check against diffraction, where differences between two missed by 1.6 percentage points (root mean square, 106 crystals), or 2.1 for those of Fe and Co (19). So did an additive's effect on it in alloys without Fe or Co, missing by 0.8 in 10 series. The heat was compared with calorimetry on 52 crystals, and on 11 additions, whose effects it missed by 3.7 kJ for each mole of atoms, against a bar of 2.5, and the energy above rivals is unchecked.", "properties": {"change of volume": {"bar": "missed, with an error in an additive's effect of 1.01 percentage points in alloys with Fe or Co, the only ones that missed, against a bar of 1 and 1.7 for predicting no change", "least_change_taken_as_resolved": "2.2 percentage points"}, "heat of reaction": {"bar": "missed, with an error in a change of 11 kJ for each mole of atoms, against a bar of 8 and 27 for predicting no change", "least_change_taken_as_resolved": "11.1 kJ/mol of atoms"}}}, "warnings": "The compound is in the lowest of the ordered structures that were tried, which isn't always the one that is known, and it may form only when hot or under pressure. Most measured compounds of Cu, Ni, Fe and Co give out more heat than is calculated, so a positive heat needn't mean that one doesn't form. The rivals are the elements and a list of binary compounds, calculated in the same way, with no solid solutions or ternary compounds. Phonons aren't tested.", "volume_change_on_forming_from_the_solid_elements_percent": -9.04, "heat_of_formation_kJ_per_mole_of_atoms": -12.31, "energy_above_its_rivals_kJ_per_mole_of_atoms": 2.0, "rivals_lowest_mixture_by_shares_of_the_atoms": {"Ni": 0.167, "Pb": 0.167, "NiIn": 0.667}, "largest_move_of_an_atom_on_relaxing_angstrom": 0.0, "largest_strain_of_the_cells_shape_percent": 0.1, "passes_the_test_of_stability": true, "test_of_stability": "On relaxing, no atom moves by over 0.6 Å and the cell's shape strains by at most 12%. The crystal also lies at most 5 kJ for each mole of atoms above its rivals, or, if the compound without additives already lies above its own rivals, at most 5 kJ more than that.", "volume_cubic_angstrom_per_atom": 17.473, "density_g_per_cm3": 9.708, "structure_before_relaxing": {"cell_angstrom": [[5.2638, 0.0, 0.0], [-2.6319, 4.5586, 0.0], [0.0, 0.0, 4.3694]], "symbols": ["In", "In", "Pb", "Ni", "Ni", "Ni"], "fractional_positions": [[0.66667, 0.33333, 0.5], [0.33333, 0.66667, 0.5], [0.0, 0.0, 0.0], [0.0, 0.5, 0.0], [0.5, 0.5, 0.0], [0.5, 0.0, 0.0]]}, "structure_after_relaxing": {"cell_angstrom": [[5.2651, 0.0, 0.0], [-2.6326, 4.5597, 0.0], [0.0, 0.0, 4.3668]], "symbols": ["In", "In", "Pb", "Ni", "Ni", "Ni"], "fractional_positions": [[0.66667, 0.33333, 0.5], [0.33333, 0.66667, 0.5], [0.0, 0.0, 0.0], [0.0, 0.5, 0.0], [0.5, 0.5, 0.0], [0.5, 0.0, 0.0]]}, "additives_sites": "One ordered arrangement, the lowest that the learned potential PET-MAD found on relaxing candidates. It also gave the starting volume.", "unused_percentage": "Where the design's additive is \"none\", nothing is added, and the percentage beside it has no effect.", "run_times": ["search of arrangements with the learned potential PET-MAD (24 atoms): 54 s on 16 vCPUs (Intel Xeon).", "r²SCAN relaxation of the cell, 2 runs (6 atoms): 40 to 165 s each on 4 vCPUs (AMD EPYC).", "r²SCAN bands in the DFT code (6 atoms): 12 s on 16 vCPUs (Intel Xeon)."]}